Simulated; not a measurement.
{"property": "binding energies and charge levels of a defect pair", "host": "β-Ga₂O₃", "formula": "Ga2O3", "space_group": "C2/m", "defect": "Be on a site of Ga next to Zn on a site of Ga", "symbol": "Be_Ga–Zn_Ga", "method": "The defects' values and the gaps are calculated by DFT, and not measured. The main ones are the hybrid HSE06's, with PBE0's and r²SCAN's beside them where those were obtained. The program is the DFT code, a plane-wave PAW code, at 420 eV, with one mean-value k-point in each supercell. In every functional the cell is held at r²SCAN's lattice, and the host's sites and the distances between them are r²SCAN's. At each charge r²SCAN relaxed many starts in the small cell (sites, bonds made or broken, spins and random moves), and the best of those in the main cell. HSE06 then relaxed the best few at the charges that might be stable, with further starts where a carrier might settle on one atom. PBE0, whose gap is wider, relaxed HSE06's lowest states again. Charged cells have Kumagai and Oba's correction (Phys. Rev. B 89, 195205), by our own code, with the static permittivity. Band edges are the perfect crystal's in the same functional, a hybrid's from a coarse mesh plus r²SCAN's change to a fine one, and they aren't shifted to the measured gap. As a check of the size, r²SCAN's lowest structures were relaxed again in the large cell. There is no spin–orbit coupling, dispersion term or vibrational energy. Each run's spin is collinear and fixed. Open shells with no net spin were tried only on dangling bonds in a covalent crystal, or where some moments had turned over by themselves. Holes on separate anions were mostly tried only with parallel spins, so their net spin is undecided.", "known_error": "Against 60 measured levels of pairs, most of them in Si and none a deep one in an oxide, this method's HSE06 missed by 0.09 eV on average and by at most 0.42, so close levels or spins may be in the wrong order, and 14 of the 60 came out metastable or at or beyond a band's edge. Against 18 measured binding energies HSE06 missed by 0.21 eV on average and by at most 0.74, nearly always binding too strongly. Other functionals' values weren't checked against measurements. Levels in wide-gap oxides and nitrides are probably less sure, since they move with the share of exact exchange. The large cell moved about 95% of r²SCAN's levels and bindings by 0.09 eV or less, though it tends to move a layered host's further. Searching 61 defects again, with three times the random moves, found a lower state in HSE06 for 5 of them, by 0.2 to 0.5 eV, and at 7 of 183 stable charges.", "definitions": "The two parts are nearest neighbours of their kinds of site, and an interstitial lies beside its partner or on an atom beside it. A binding energy is the separate parts' energy less the pair's, so it's positive where they attract. At a fixed charge the parts share it in the cheapest way that their counted states allow, which may leave a hole (h⁺) or an electron (e⁻) to the crystal. At a given Fermi level each has its own stable charge, and electrons come and go at that level. A neutral defect is the lowest of its neutral state and its charged ones with their carriers given to the crystal, at the band's edge or self-trapped. Each charge has the lowest sites, shape and spin that were found for it, so a level may join states on unlike sites. Levels are thermodynamic. Stable charges, structures and unlabelled values are HSE06's. A level at or just beyond an edge is of a localised state, and may lie inside the real gap, above all where HSE06's is too narrow. Another functional's values are for the same charges, from its own valence band, and may lie outside its own gap. They're left out where no such state was obtained in it, or its lowest isn't counted. A state isn't counted if a carrier has over 30% of its weight spread on the far half of the atoms, so shallow, hydrogen-like levels are missing, and such a donor or acceptor shows as charged across the gap. Nor is one in which the host breaks down at an extreme charge, by joining its anions with more holes than the parts bring or by further atoms leaving their sites, though most that have a milder charge's shape do count, as do most pairs with v_O at +2. Such states weren't searched in full. A state's energy is its cell's less the perfect cell's, with its electrons exchanged at the valence band's top and no reservoir for its atoms. Its nearest atoms are in Å from its middle. An atom's moment is the spin in its share of the cell, which can be a neighbour's dangling bond's. A small v is a vacancy.", "notes_with_values_in_HSE06_unless_they_name_another_method": ["Some of these results are doubtful; see the notes after them."], "band_gap_eV": {"HSE06": 4.18, "PBE0": 4.9, "r2SCAN": 3.03}, "binding_energies": {"at_fixed_charge": [{"reaction": "Be_Ga(+1) + Zn_Ga(+1) → Be_Ga–Zn_Ga(+2)", "binding_eV": {"HSE06": 0.5, "PBE0": 0.5, "r2SCAN": -0.01}}, {"reaction": "Be_Ga(0) + Zn_Ga(+1) → Be_Ga–Zn_Ga(+1)", "doubt": "Undecided, since in HSE06 it would move by +0.4 eV with the rearranged states that aren't counted.", "binding_eV": {"HSE06": 0.62, "PBE0": 0.62, "r2SCAN": 0.25, "r2SCAN_in_the_large_cell": 0.24}}, {"reaction": "Be_Ga(0) + Zn_Ga(0) → Be_Ga–Zn_Ga(0)", "binding_eV": {"HSE06": 0.74, "PBE0": 0.73, "r2SCAN": 0.28, "r2SCAN_in_the_large_cell": 0.29}}, {"reaction": "Be_Ga(0) + Zn_Ga(-1) → Be_Ga–Zn_Ga(-1)", "binding_eV": {"HSE06": 0.3, "PBE0": 0.3, "r2SCAN": 0.28, "r2SCAN_in_the_large_cell": 0.28}}, {"reaction": "Be_Ga(-1) + Zn_Ga(-1) → Be_Ga–Zn_Ga(-2)", "binding_eV": {"HSE06": -0.33, "PBE0": -0.33, "r2SCAN": -0.33, "r2SCAN_in_the_large_cell": -0.33}}], "by_fermi_level_in_HSE06": [{"fermi_level": "the host's own trapped hole's", "reaction": "Be_Ga(+1) + Zn_Ga(+1) → Be_Ga–Zn_Ga(+2)", "doubt": "Undecided, since in HSE06 it would move by -0.4 eV with the rearranged states that aren't counted.", "binding_eV": {"HSE06": 0.5}}, {"fermi_level": "mid-gap", "reaction": "Be_Ga(-1) + Zn_Ga(-1) → Be_Ga–Zn_Ga(-2)", "binding_eV": {"HSE06": -0.33}}, {"fermi_level": "the conduction band's bottom", "reaction": "Be_Ga(-1) + Zn_Ga(-1) → Be_Ga–Zn_Ga(-2)", "binding_eV": {"HSE06": -0.33}}], "between_neutral_defects_in_HSE06": {"binding_eV": {"HSE06": 0.74}, "with_their_carriers_in_the_crystal": []}, "further_apart_in_r2SCAN": {"charge": -2, "about": "Some pairings beyond nearest neighbours, on the nearest pair's kinds of site, each relaxed once at its spin, with no search. A negative energy means that it's bound more strongly.", "pairings": [{"sites_apart_Å": 4.47, "energy_above_the_nearest_pair_eV": {"r2SCAN": -0.05}}]}}, "stable_charges_in_HSE06": [2, 1, 0, -1, -2], "charge_transition_levels": [{"transition": "(+2/+1)", "above_valence_band_eV": {"HSE06": 0.43, "PBE0": 0.81, "r2SCAN": -0.35}, "below_conduction_band_in_HSE06_eV": 3.75}, {"transition": "(+1/0)", "above_valence_band_eV": {"HSE06": 0.54, "PBE0": 0.93, "r2SCAN": -0.04, "r2SCAN_in_the_large_cell": -0.06}, "below_conduction_band_in_HSE06_eV": 3.64}, {"transition": "(0/-1)", "above_valence_band_eV": {"HSE06": 1.42, "PBE0": 1.8, "r2SCAN": 0.4, "r2SCAN_in_the_large_cell": 0.42}, "below_conduction_band_in_HSE06_eV": 2.76}, {"transition": "(-1/-2)", "above_valence_band_eV": {"HSE06": 1.82, "PBE0": 2.22, "r2SCAN": 1.01, "r2SCAN_in_the_large_cell": 1.0}, "below_conduction_band_in_HSE06_eV": 2.36}], "parts_alone": {"Be_Ga": {"stable_charges_in_HSE06": [1, 0, -1], "charge_transition_levels": [{"transition": "(+1/0)", "above_valence_band_eV": {"HSE06": 0.55, "PBE0": 0.94, "r2SCAN": -0.1, "r2SCAN_in_the_large_cell": -0.08}, "below_conduction_band_in_HSE06_eV": 3.63}, {"transition": "(0/-1)", "above_valence_band_eV": {"HSE06": 1.2, "PBE0": 1.59, "r2SCAN": 0.4, "r2SCAN_in_the_large_cell": 0.39}, "below_conduction_band_in_HSE06_eV": 2.99}]}, "Zn_Ga": {"stable_charges_in_HSE06": [1, 0, -1], "charge_transition_levels": [{"transition": "(+1/0)", "above_valence_band_eV": {"HSE06": 0.67, "PBE0": 1.05, "r2SCAN": -0.02, "r2SCAN_in_the_large_cell": -0.01}, "below_conduction_band_in_HSE06_eV": 3.51}, {"transition": "(0/-1)", "above_valence_band_eV": {"HSE06": 0.98, "PBE0": 1.36, "r2SCAN": 0.4, "r2SCAN_in_the_large_cell": 0.41}, "below_conduction_band_in_HSE06_eV": 3.21}]}}, "states": [{"method": "HSE06", "charge": 2, "stable_for_fermi_levels_eV": [0.0, 0.43], "net_spin_μB": 2, "structure": "One Zn lies on a 4-fold site of Ga, with 4 O at 1.87 to 2.04 Å. One Be lies 0.43 Å from a 4-fold site of Ga, with 4 O at 1.54 to 1.63 Å. Those two atoms are 2.91 Å apart. Of the host's other atoms, these have drawn together: O–O from 2.95 to 1.49 Å. Of the host's other atoms, these have drawn apart: Ga–O from 1.94 to 3.01 Å and Ga–O from 1.94 to 2.54 Å. Its largest moments, in μB, are 0.75 on O, 0.72 on O, 0.23 on O and 0.20 on O.", "energy_eV": {"HSE06": 4158.018}, "of_which_Kumagai_Oba_correction_eV": 0.307, "nearest_atoms": ["Zn -0.01 -1.44 -0.22", "Be 0.01 1.44 0.22", "O -1.20 1.49 1.17", "O 0.09 2.01 -1.28", "O 1.03 0.17 0.35", "O 0.78 2.81 -0.23", "O -0.28 -1.53 -2.07", "O -1.28 -1.53 1.20", "O 1.11 -3.07 0.29", "O 0.62 -0.01 2.64", "O 0.62 -3.06 2.62"], "next_state_found": {"method": "HSE06", "higher_by_eV": {"HSE06": 0.48}, "net_spin_μB": 4, "structure": "One Be lies 0.31 Å from a 4-fold site of Ga, with 4 O at 1.60 to 1.79 Å. One Zn lies on a 4-fold site of Ga, with 4 O at 1.88 to 1.94 Å. Those two atoms are 3.22 Å apart. Its largest moments, in μB, are 0.94 on O, 0.87 on O, 0.52 on O, 0.52 on O, 0.46 on O and 0.46 on O."}}, {"method": "HSE06", "charge": 1, "stable_for_fermi_levels_eV": [0.43, 0.54], "net_spin_μB": 1, "structure": "One Be lies 0.37 Å from a 4-fold site of Ga, with 4 O at 1.58 to 1.65 Å. One Zn lies on a 6-fold site of Ga, with 5 O at 1.93 to 2.16 Å. Those two atoms are 3.75 Å apart. Of the host's other atoms, these have drawn together: O–O from 2.95 to 1.49 Å. Of the host's other atoms, these have drawn apart: O–Ga from 1.94 to 2.59 Å. Its largest moments, in μB, are 0.88 on O.", "energy_eV": {"HSE06": 4158.45}, "of_which_Kumagai_Oba_correction_eV": 0.03, "nearest_atoms": ["Be -0.03 0.70 1.74", "Zn 0.03 -0.70 -1.74", "O -1.25 0.81 2.74", "O 0.95 -0.54 1.77", "O 0.65 2.14 1.30", "O -0.09 1.40 0.24", "O 1.85 -0.66 -1.09", "O 0.10 0.97 -2.89", "O 0.10 -2.31 -2.98", "O -1.95 -0.64 -2.19", "O -0.38 -2.23 -0.27"], "next_state_found": {"method": "HSE06", "higher_by_eV": {"HSE06": 0.05}, "net_spin_μB": 1, "structure": "One Zn lies on a 4-fold site of Ga, with 4 O at 1.90 to 2.02 Å. One Be lies 0.41 Å from a 4-fold site of Ga, with 4 O at 1.54 to 1.64 Å. Those two atoms are 2.98 Å apart. Of the host's other atoms, these have drawn together: O–O from 2.95 to 1.48 Å. Of the host's other atoms, these have drawn apart: Ga–O from 1.94 to 3.01 Å and Ga–O from 1.94 to 2.56 Å. Its largest moments, in μB, are 0.78 on O."}}, {"method": "HSE06", "charge": 0, "stable_for_fermi_levels_eV": [0.54, 1.42], "net_spin_μB": 0, "structure": "One Be lies 0.37 Å from a 4-fold site of Ga, with 4 O at 1.57 to 1.66 Å. One Zn lies on a 6-fold site of Ga, with 5 O at 1.95 to 2.13 Å. Those two atoms are 3.65 Å apart. Of the host's other atoms, these have drawn together: O–O from 2.95 to 1.48 Å. Of the host's other atoms, these have drawn apart: O–Ga from 1.94 to 2.60 Å.", "energy_eV": {"HSE06": 4158.994}, "of_which_Kumagai_Oba_correction_eV": 0, "nearest_atoms": ["Be -0.02 0.73 1.67", "Zn 0.02 -0.73 -1.67", "O 0.95 -0.52 1.70", "O -1.24 0.86 2.67", "O -0.08 1.45 0.18", "O 0.67 2.18 1.24", "O 1.91 -0.60 -1.20", "O -0.44 -2.20 -0.39", "O 0.10 -2.25 -3.06", "O -1.96 -0.58 -2.28", "O 0.12 1.00 -2.92"], "next_state_found": {"method": "HSE06", "higher_by_eV": {"HSE06": 0.21}, "net_spin_μB": 0, "structure": "One O lies between the sites, with 1 O at 1.49 Å, 1 Be at 1.58 Å and 1 Zn at 2.17 Å. One Be lies 0.43 Å from a 4-fold site of Ga, with 4 O at 1.58 to 1.73 Å. One Zn lies on a 6-fold site of Ga, with 6 O at 1.98 to 2.21 Å. A 3-fold site of O is empty, 1.08 Å from the O, 2.22 Å from the Be and 2.01 Å from the Zn."}}, {"method": "HSE06", "charge": -1, "stable_for_fermi_levels_eV": [1.42, 1.82], "net_spin_μB": 1, "structure": "One Be lies on a 4-fold site of Ga, with 4 O at 1.62 to 1.81 Å. One Zn lies on a 6-fold site of Ga, with 6 O at 1.99 to 2.19 Å. Those two atoms are 3.51 Å apart. Its largest moments, in μB, are 0.92 on O.", "energy_eV": {"HSE06": 4160.414}, "of_which_Kumagai_Oba_correction_eV": 0.244, "nearest_atoms": ["Be 0.09 0.79 1.56", "Zn -0.09 -0.79 -1.56", "O 0.97 2.14 1.66", "O 0.94 -0.59 1.62", "O -1.24 0.77 2.59", "O -0.38 0.89 -0.18", "O 1.87 -0.74 -1.24", "O -0.49 -2.35 -0.39", "O -2.04 -0.73 -2.32", "O 0.05 -2.38 -3.05", "O 0.06 0.87 -2.99"], "next_state_found": {"method": "HSE06", "higher_by_eV": {"HSE06": 0.12}, "net_spin_μB": 1, "structure": "One Be lies on a 4-fold site of Ga, with 4 O at 1.63 to 1.73 Å. One Zn lies on a 4-fold site of Ga, with 4 O at 1.89 to 2.00 Å. Those two atoms are 3.12 Å apart. Its largest moments, in μB, are 0.86 on O."}}, {"method": "HSE06", "charge": -2, "stable_for_fermi_levels_eV": [1.82, 4.18], "net_spin_μB": 0, "structure": "One Be lies on a 4-fold site of Ga, with 4 O at 1.59 to 1.87 Å. One Zn lies on a 6-fold site of Ga, with 6 O at 1.99 to 2.24 Å. Those two atoms are 3.18 Å apart.", "energy_eV": {"HSE06": 4162.239}, "of_which_Kumagai_Oba_correction_eV": 0.79, "nearest_atoms": ["Be -1.38 -0.74 -0.30", "Zn 1.38 0.74 0.30", "O -0.59 0.61 -0.02", "O -0.52 -2.12 0.00", "O -1.86 -0.76 -1.91", "O -2.74 -0.76 0.99", "O 1.93 -0.84 -0.85", "O 1.86 2.37 -0.84", "O 3.40 0.78 1.12", "O 1.31 -0.85 1.81", "O 1.31 2.39 1.81"], "next_state_found": {"method": "HSE06", "higher_by_eV": {"HSE06": 0.03}, "net_spin_μB": 0, "structure": "One Be lies on a 4-fold site of Ga, with 4 O at 1.64 to 1.83 Å. One Zn lies on a 4-fold site of Ga, with 4 O at 1.92 to 1.96 Å. Those two atoms are 3.56 Å apart."}}], "search": {"charges_tried": [-4, -3, -2, -1, 0, 1, 2], "r2SCAN_relaxations_in_the_small_cell": 462, "r2SCAN_relaxations_in_the_main_cell": 44, "HSE06_relaxations": 45}, "host_crystal": {"lattice": "relaxed in r²SCAN", "primitive_cell_Å": ["0.0000 3.0389 0.0000", "-1.3883 0.0000 5.6397", "6.1273 -1.5195 0.0024"], "atoms_Å": ["Ga 0.7000 0.0000 1.6630", "Ga 4.0390 1.5195 3.9792", "Ga 3.9246 0.0000 1.0480", "Ga 0.8144 1.5195 4.5941", "O 1.1667 0.0000 3.4363", "O 3.5723 1.5195 2.2059", "O 2.0360 0.0000 0.3591", "O 2.7030 1.5195 5.2830", "O 5.0319 0.0000 4.2674", "O -0.2929 1.5195 1.3748"], "static_permittivity_in_r2SCAN_xx_yy_zz": [10.2, 10.4, 12.2], "supercells": {"small": {"atoms": 80, "nearest_image_Å": 9.5}, "main": {"atoms": 170, "nearest_image_Å": 12.6, "matrix": [[-2, -2, -1], [-4, 1, 0], [1, -1, -2]], "k_point": [0.23, -0.188, -0.083]}, "large": {"atoms": 340, "nearest_image_Å": 16.3}}}, "notes_on_the_results": {"notes_with_values_in_HSE06_unless_they_name_another_method": ["Be_Ga–Zn_Ga(+2) has more bonds between the host's anions than at -2, so its further holes may be held by the rearranged host as much as by the defect.", "Be_Ga–Zn_Ga(+1) has more bonds between the host's anions than at -2, so its further holes may be held by the rearranged host as much as by the defect.", "Be_Ga–Zn_Ga(+1) has a state in which atoms of the host have joined or left their sites to take the further holes, which isn't counted. It would lie under the less positive charges for a Fermi level below 0.93 eV. The state that is given lies 0.38 eV above it.", "Be_Ga–Zn_Ga(+2) has a state in which atoms of the host have joined or left their sites to take the further holes, which isn't counted. It would lie under the less positive charges for a Fermi level below 0.69 eV. The state that is given lies 0.39 eV above it.", "Be_Ga(+2) has a state in which atoms of the host have joined or left their sites to take the further holes, which isn't counted. It would lie under the less positive charges for a Fermi level below 0.79 eV.", "In HSE06 the host traps a hole by itself, 0.24 eV from the band's edge, so a further one that a defect holds no more than 0.05 eV deeper isn't counted."]}, "run_times": ["search of many r²SCAN relaxations, four at a time, in the small cell, 9 runs (80 atoms): 601 to 2,484 s each on 16 vCPUs (AMD EPYC).", "r²SCAN relaxation, in the main cell, 46 runs: 52 to 523 s each on 8 vCPUs (AMD EPYC, Intel Xeon).", "HSE06 band edges, in the primitive cell (10 atoms): 16 s on 32 vCPUs (AMD EPYC).", "r²SCAN band edges, in the primitive cell, 2 runs (10 atoms): 4 to 44 s each on 32 vCPUs (AMD EPYC).", "HSE06 relaxation, in the main cell, 46 runs: 6 to 32 s each on one H100.", "r²SCAN relaxation, in the large cell: 58 s on 32 vCPUs (AMD EPYC).", "r²SCAN relaxation, in the large cell, 5 runs: 6 to 15 s each on one H100.", "PBE0 relaxation, in the main cell, 6 runs: 6 to 15 s each on one H100.", "PBE0 band edges, in the primitive cell (10 atoms): 13 s on 32 vCPUs (AMD EPYC)."]}